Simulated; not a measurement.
{"formula": "BaPuF6", "space_group": "R-3m", "property": "magnetic ground state among collinear orders", "method": {"name": "r²SCAN+U (U = 1 eV on Pu)", "program": "dft", "known_error": "Our tests don't give its error for the magnetic order of a compound of Np or Pu, and it can choose the wrong order, or give one to a crystal that really has none."}, "notes": ["The moments are spins alone, and a site's is that within a sphere whose radius is about 0.4 of its atom's shortest bond.", "The values with spin–orbit coupling rest on a further run, with no atom moved and the spins started along c. All the others leave it out. A small change in an actinide's spin doesn't show that the coupling matters little.", "The moments on plutonium are the spins alone, without the orbital moment, which opposes the spin and is usually as large or larger. The real moments on plutonium, and their order, may be quite different, or they may vanish."], "caution": "Some of these results are doubtful; see the notes after them.", "values": {"magnetic_order": "ferromagnetic", "kind_of_order_is_decided_in_this_method": false, "net_moment_μB_per_formula_unit": 4.0, "magnetisation_T": 0.22, "site_moments_μB": {"Pu": 3.51}, "with_spin_orbit": {"sizes_of_spin_moments_μB": {"Pu": 3.35}, "net_spin_moment_μB_per_formula_unit": 3.84}, "without_it_on_the_same_k_points": {"sizes_of_spin_moments_μB": {"Pu": 3.51}, "net_spin_moment_μB_per_formula_unit": 4.0}}, "structure": {"cell": {"a": 6.591, "c": 17.151}, "sites": [["Ba", "3a", 0, 0, 0], ["Pu", "3b", 0, 0, 0.5], ["F", "18h", 0.1509, 0.8491, 0.5765]], "relaxed_in": "r²SCAN+U (U = 1 eV on Pu)", "starting_structure": "a calculated one from the Alexandria database"}, "ground_state": {"method": "r²SCAN+U", "program": "dft", "energy_above_hull_meV_per_atom": 108}, "notes_on_the_results": {"notes": ["The lowest orders that were compared lie within 1 meV per magnetic atom of each other, so in this method the crystal would order only below about 10 K, if at all, unless other pairs of spins couple more strongly.", "The crystal's relaxation began in space group Fm-3m with 8 atoms in the primitive cell, and didn't keep that symmetry.", "The crystal lies 108 meV per atom above another structure of this formula, one from our own calculations in space group Cmme.", "The magnetic order is undecided, since the lowest states are too close to rank with confidence. One of them has opposed spins and no net moment, and the values are for another.", "This is the lowest state found from seven collinear starts. With the full k-points, and relaxed only where that promised a gain, the best other state, in which the share of Pu–Pu pairs that are opposed is 1/3 at 6.59 Å and 5/6 at 6.87 Å, lies within 0.1 meV per Pu of it.", "The electrons with a U may settle in several states, and this is the lowest that a search found in this cell. The orbitals with a U have less symmetry than the starting structure, and the atoms were free to follow. An order of f orbitals can distort a crystal far more here than it really does."]}}